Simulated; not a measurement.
{"formula": "SrCaZnSbP", "space_group": "Cmc2_1", "property": "effective masses", "method": {"name": "r²SCAN+rVV10 without spin–orbit coupling or phonons, as the bare bands' conductivity masses, averaged over each edge's carriers at 300 K", "program": "The DFT code and BoltzTraP2 26.3.1"}, "notes": ["A carrier's mass is the harmonic mean over directions.", "The distance to the next band is the least at one k-point, among the states within 0.1 eV of the edge.", "Spin–orbit coupling on its heavy atoms can change the masses markedly.", "Coordinates of k are in the reciprocal axes of the conventional cell."], "caution": "Some of these results are doubtful; see the notes after them.", "values": {"electron_mass_mₑ": 0.62, "electron_masses_by_direction_mₑ": {"along c": 0.45, "along a": 0.49, "along b": 1.7}, "electron_density_of_states_mass_mₑ": 1.0, "effective_density_of_conduction_states_at_300_K_per_cm3": 2.6e+19, "conduction_bottom_at": "near k = (0.44, 0, 0)", "distance_to_the_next_conduction_band_eV": 0.74, "hole_mass_mₑ": 0.24, "hole_masses_by_direction_mₑ": {"along a": 0.11, "along c": 0.6, "along b": 0.62}, "hole_density_of_states_mass_mₑ": 0.32, "effective_density_of_valence_states_at_300_K_per_cm3": 4.6e+18, "valence_top_at": "Γ", "distance_to_the_next_valence_band_eV": 0.51}, "structure": {"cell": {"a": 4.272, "b": 17.81, "c": 7.123}, "sites": [["Sr", "4a", 0, 0.0093, 0], ["Ca", "4a", 0, 0.1915, 0.2372], ["Zn", "4a", 0, 0.3642, 0.0627], ["Sb", "4a", 0, 0.1708, 0.7522], ["P", "4a", 0, 0.4225, 0.7712]], "relaxed_in": "r²SCAN+rVV10", "starting_structure": "a calculated one from the Open Quantum Materials Database"}, "ground_state": {"method": "r²SCAN+rVV10", "program": "dft", "energy_above_hull_meV_per_atom": 55, "magnetic_order": "none"}, "notes_on_the_results": {"notes": ["The gap of these bands, 0.34 eV, is well under HSE06's with spin–orbit coupling, 0.61, so a light band's mass is probably too light.", "The remaining notes are on the crystal's structure and ground state.", "In r²SCAN+rVV10, a gap as narrow as this crystal's is often half the real one, or less."], "on_the_method": {"known_error": "These bands' gap is far from HSE06's, which our tests don't cover, and a light band's mass can then be off by a factor of two or more."}}, "run_times": {"this_property": ["r²SCAN+rVV10 single point with band energies, 6 runs (10 atoms, 120 k-points): from 12 s (bands at 42 k-points) to 27 s (bands at 320 k-points) on 16 vCPUs (AMD EPYC), summing to 2.1 min.", "r²SCAN+rVV10 single point with band energies (10 atoms, 120 k-points, bands at 1 k-point): 17 s on 4 vCPUs (AMD EPYC).", "BoltzTraP2, band interpolation and Boltzmann transport (10 atoms, 2 bands, 577 irreducible k-points): 13 s on 4 vCPUs (Intel Xeon).", "Together these used 36 vCPU-minutes."]}}